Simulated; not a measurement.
{"material": "amorphous Si₀.₉Al₀.₁O₁.₉₅ on monolayer WS₂", "family": "amorphous insulators on monolayer channels", "design": {"channel": "WS2", "host": "Si", "guest": "Al", "share": 0.1, "nitrogen": 0}, "what": "one periodic stack of amorphous Si₀.₉Al₀.₁O₁.₉₅ and monolayer WS₂, with two interfaces", "formula": "Al4W12H8O88S24Si39", "method": "A stack is periodic, with one perfect trigonal prismatic sheet of 12 formula units between the two faces of a film of the insulator. The film was melted and quenched alone by the learned potential PET-MAD, with every mass set to 25 u, and four hydrogens on each face, which extra anions balance (two H₂O in an oxide). Restraints kept it within 21 Å, the anions apart, and each hydrogen on an anion near its face. That potential, with D3's dispersion, laid the sheet on the film and set the stack's height. Then r²SCAN+rVV10 relaxed its atoms for up to about eight steps at Γ, and r²SCAN at one other k-point lined up the sheet and the film's middle by the potentials at their atoms. The insulator's edges are medians over 6 cells of the glass alone, which PET-MAD quenched and r²SCAN relaxed. They are from PBE0 with 1/ε∞ of exact exchange, in one snapshot of PET-MAD's zero-point and 300 K vibrations. The sheet is cut from the 2H crystal, as r²SCAN+rVV10 relaxes that. Its edges are the free sheet's in HSE06, each moved as spin–orbit coupling moves r²SCAN's. The code is our DFT code, but for the crystal, the spin–orbit shifts and the glass's ε∞, which are VASP's.", "check_against_measurements": {"summary": "This method failed its check, against 20 barriers for holes by photoemission on MoS₂ and WS₂ of one or more layers. A change of insulator was 1.31 eV off (root mean square), where 0.5 was allowed and predicting no change gives 1.28. The values were 1.0 eV off, and the worst, one each of TiO₂ and ZnO, 2.5 eV. Three changes of channel on silica were 0.95 eV off, against 0.57. Six conduction edges by internal photoemission were from 0.4 eV too low to 1.4 eV too high. These figures are from before hydrogen was tethered to the anions in the melt. The channel's gap, which the barrier for electrons subtracts, is unchecked, as are the density, the permittivity and the bonds.", "properties": {}}, "caveats": ["The barriers rest on the dipoles of the film's faces, which the potential and the assumed amount of hydrogen set, and the standard errors leave that out. The potential feels no long-range field, and nothing keeps a film unpolarised. So a stack's barriers are for the film's middle, between faces whose own can differ by 2 eV. An insulator that is grown on a sheet may meet it quite differently, and its screening of the sheet's gap isn't included.", "A stack has a gap if r²SCAN gives it over 0.3 eV at its one k-point. The others are averaged in, and the mean is unsound if they are the majority.", "By our own rule, a cell is partly crystallised if its cations' strongest Bragg peak is over half a perfect crystal's. Glassy ones have 0.15 to 0.4 of it, and some lie between.", "The hybrid's gaps of these glasses can miss those of real films by about 2 eV either way. Silica's is 9.9 eV against a measured 8.9 (Afanas'ev and Stesmans, 2000).", "The quick quench leaves defects in some films, such as molecules of water, or silicon with under four anions."], "against_photoemission": "This very pair wasn't compared. In the check's SiO₂ on monolayer WS₂, the barrier for holes is 0.97 eV above one group's measured value. In the check's SiO₂ on multilayer WS₂, the insulator's conduction edge over the channel's valence edge is 0.59 eV above one group's measured value, and the barrier for holes is 0.85 eV above one group's measured value. This design may miss by another amount.", "this_stack": {"electron_barrier_ev": 3.533, "hole_barrier_ev": 3.696, "r2scan_gap_at_one_k_point_ev": 2.404}, "mean_of_all_stacks": {"electron_barrier_ev": 2.832, "hole_barrier_ev": 4.398, "percent_with_a_gap": 87.5}, "partly_crystallised": false, "strongest_bragg_peak_of_the_cations": 0.198, "closest_pair_across_without_hydrogen": {"atoms": "S–O", "angstrom": 2.83}, "hydrogens_on_no_anion": 0, "oxygens_with_two_or_more_hydrogens": 0, "silicons_with_under_four_anions": 0, "quench_ps": 13.8, "structure_from_learned_potential": {"lattice_angstrom": [[10.97, 0.0, 0.0], [-5.485, 9.5, 0.0], [0.0, 0.0, 29.025]], "sites_fractional": [["W", 0.1611, 0.6479, 0.0564], ["S", 0.8288, 0.3135, 0.0029], ["S", 0.827, 0.3141, 0.1105], ["W", 0.3281, 0.9801, 0.056], ["S", 0.9948, 0.6472, 0.0024], ["S", 0.9942, 0.6463, 0.1103], ["W", 0.1617, 0.1471, 0.0571], ["S", 0.8287, 0.814, 0.003], ["S", 0.8274, 0.8124, 0.1105], ["W", 0.3282, 0.4799, 0.0573], ["S", 0.9949, 0.1466, 0.0036], ["S", 0.9946, 0.1472, 0.1111], ["W", 0.494, 0.8135, 0.0561], ["S", 0.1621, 0.4798, 0.0039], ["S", 0.1611, 0.4813, 0.1107], ["W", 0.4942, 0.3127, 0.0561], ["S", 0.1609, 0.981, 0.0028], ["S", 0.1625, 0.9802, 0.1105], ["W", 0.6614, 0.6471, 0.0563], ["S", 0.3273, 0.3138, 0.003], ["S", 0.3299, 0.3145, 0.1107], ["W", 0.8288, 0.9801, 0.0571], ["S", 0.4931, 0.6448, 0.0032], ["S", 0.495, 0.6489, 0.1098], ["W", 0.6611, 0.1472, 0.0563], ["S", 0.3281, 0.8128, 0.0019], ["S", 0.3285, 0.8143, 0.11], ["W", 0.8289, 0.4802, 0.0561], ["S", 0.495, 0.1472, 0.0022], ["S", 0.4942, 0.1468, 0.1099], ["W", 0.9953, 0.8135, 0.0567], ["S", 0.6615, 0.4804, 0.0023], ["S", 0.6617, 0.4794, 0.1088], ["W", 0.9938, 0.313, 0.0573], ["S", 0.6631, 0.9806, 0.0029], ["S", 0.6606, 0.9802, 0.1101], ["O", 0.8706, 0.8174, 0.4049], ["O", 0.7835, 0.9626, 0.4484], ["O", 0.7455, 0.6223, 0.348], ["O", 0.9593, 0.8956, 0.4895], ["Si", 0.9171, 0.9425, 0.442], ["O", 0.4112, 0.1723, 0.7576], ["Si", 0.0615, 0.3584, 0.5479], ["Si", 0.3225, 0.9382, 0.5898], ["O", 0.528, 0.3113, 0.2041], ["O", 0.0552, 0.9943, 0.6587], ["O", 0.5059, 0.6244, 0.6778], ["O", 0.0488, 0.635, 0.3612], ["Si", 0.0338, 0.8947, 0.6139], ["Si", 0.426, 0.0361, 0.7472], ["O", 0.3916, 0.1904, 0.2918], ["Si", 0.8949, 0.7239, 0.7625], ["O", 0.4884, 0.9886, 0.7901], ["O", 0.4056, 0.0017, 0.542], ["Si", 0.1908, 0.7069, 0.3329], ["O", 0.8465, 0.569, 0.4215], ["O", 0.2637, 0.7707, 0.5931], ["Al", 0.5898, 0.5598, 0.4932], ["O", 0.9383, 0.2914, 0.5866], ["O", 0.0099, 0.3231, 0.915], ["Si", 0.2384, 0.632, 0.8458], ["Si", 0.2104, 0.5867, 0.2507], ["O", 0.7582, 0.1286, 0.784], ["Si", 0.0451, 0.4223, 0.871], ["O", 0.2575, 0.7095, 0.7982], ["O", 0.7913, 0.423, 0.5838], ["O", 0.6807, 0.5608, 0.6407], ["O", 0.9084, 0.3521, 0.8382], ["Si", 0.3562, 0.4573, 0.5641], ["Si", 0.3596, 0.879, 0.2625], ["O", 0.3477, 0.7541, 0.5102], ["O", 0.0301, 0.7205, 0.7833], ["Si", 0.945, 0.9596, 0.6999], ["O", 0.858, 0.4124, 0.4992], ["O", 0.4611, 0.0896, 0.3645], ["O", 0.0329, 0.263, 0.7838], ["Si", 0.8408, 0.3367, 0.6154], ["Si", 0.8163, 0.6767, 0.6659], ["O", 0.836, 0.6274, 0.7166], ["O", 0.1895, 0.3348, 0.5632], ["O", 0.7791, 0.1973, 0.4389], ["Si", 0.4255, 0.9204, 0.4994], ["O", 0.621, 0.4976, 0.2723], ["O", 0.3399, 0.2397, 0.3767], ["O", 0.5991, 0.9225, 0.6514], ["Al", 0.6089, 0.8035, 0.6873], ["Al", 0.1915, 0.1054, 0.3986], ["Si", 0.8628, 0.7859, 0.5301], ["O", 0.0006, 0.2871, 0.4975], ["O", 0.198, 0.4679, 0.8443], ["O", 0.3142, 0.811, 0.3756], ["Al", 0.4799, 0.176, 0.244], ["O", 0.3404, 0.7406, 0.2353], ["O", 0.9617, 0.7382, 0.6384], ["O", 0.6359, 0.9014, 0.8331], ["O", 0.622, 0.8688, 0.7436], ["O", 0.1731, 0.9416, 0.3949], ["O", 0.8808, 0.3236, 0.2296], ["O", 0.2395, 0.26, 0.7399], ["O", 0.7925, 0.8227, 0.6786], ["O", 0.1044, 0.5964, 0.8795], ["O", 0.9007, 0.6588, 0.5345], ["O", 0.4828, 0.9186, 0.3042], ["O", 0.6372, 0.7884, 0.9137], ["Si", 0.9062, 0.3299, 0.4654], ["O", 0.6241, 0.5946, 0.4337], ["O", 0.0461, 0.0899, 0.4233], ["O", 0.2178, 0.8261, 0.2952], ["O", 0.5864, 0.9842, 0.4854], ["O", 0.8449, 0.4861, 0.295], ["Si", 0.0925, 0.2546, 0.7335], ["Si", 0.4062, 0.3107, 0.7408], ["O", 0.9978, 0.4397, 0.4244], ["Si", 0.6263, 0.9704, 0.7837], ["O", 0.4954, 0.4393, 0.777], ["O", 0.9031, 0.387, 0.7479], ["O", 0.4285, 0.4234, 0.6075], ["O", 0.8011, 0.5146, 0.2089], ["Si", 0.0145, 0.4602, 0.7049], ["O", 0.186, 0.9561, 0.5919], ["Si", 0.477, 0.9552, 0.3582], ["O", 0.6992, 0.7225, 0.5214], ["Si", 0.449, 0.2229, 0.3433], ["O", 0.9566, 0.8878, 0.7475], ["O", 0.1223, 0.6249, 0.7172], ["O", 0.22, 0.5923, 0.3082], ["O", 0.3929, 0.7297, 0.8765], ["O", 0.639, 0.1925, 0.2635], ["O", 0.4174, 0.4754, 0.5134], ["O", 0.9318, 0.4414, 0.658], ["O", 0.4309, 0.0255, 0.6299], ["O", 0.6306, 0.4368, 0.8508], ["O", 0.5948, 0.9631, 0.3925], ["O", 0.356, 0.9504, 0.4544], ["Si", 0.9959, 0.5823, 0.414], ["O", 0.6081, 0.3531, 0.3473], ["Si", 0.7957, 0.4866, 0.5326], ["Si", 0.1708, 0.7402, 0.7575], ["O", 0.5385, 0.6213, 0.8407], ["O", 0.1216, 0.5288, 0.5448], ["Si", 0.7621, 0.6489, 0.4033], ["O", 0.7634, 0.662, 0.7978], ["O", 0.5434, 0.078, 0.7081], ["O", 0.1086, 0.3833, 0.7021], ["O", 0.3853, 0.9989, 0.2275], ["O", 0.2269, 0.4613, 0.2288], ["O", 0.3672, 0.606, 0.5801], ["O", 0.1199, 0.7106, 0.4438], ["Si", 0.5747, 0.0543, 0.6548], ["O", 0.962, 0.109, 0.7122], ["O", 0.4717, 0.3674, 0.6908], ["Si", 0.8948, 0.2798, 0.7877], ["Si", 0.2317, 0.8554, 0.4204], ["Si", 0.6358, 0.4714, 0.218], ["O", 0.646, 0.4474, 0.514], ["O", 0.5924, 0.5764, 0.1917], ["Si", 0.5135, 0.4953, 0.6539], ["Si", 0.6087, 0.5371, 0.8149], ["O", 0.9201, 0.8834, 0.577], ["O", 0.7091, 0.1973, 0.637], ["Si", 0.2735, 0.6637, 0.5569], ["Si", 0.8951, 0.4724, 0.2429], ["Si", 0.708, 0.489, 0.3161], ["O", 0.2711, 0.8968, 0.7376], ["Si", 0.5681, 0.7646, 0.8637], ["O", 0.0642, 0.5797, 0.2365], ["Si", 0.686, 0.0283, 0.4407], ["H", 0.7841, 0.2497, 0.2387], ["H", 0.3198, 0.473, 0.227], ["H", 0.6222, 0.6641, 0.2074], ["H", 0.633, 0.118, 0.2823], ["H", 0.3785, 0.7423, 0.9091], ["H", 0.6783, 0.879, 0.9288], ["H", 0.7243, 0.468, 0.8617], ["H", 0.071, 0.3615, 0.9417]]}, "structure_after_r2scan": {"lattice_angstrom": [[10.97, 0.0, 0.0], [-5.485, 9.5, 0.0], [0.0, 0.0, 29.025]], "sites_fractional": [["W", 0.1674, 0.6273, 0.0555], ["S", 0.8337, 0.2927, 0.0019], ["S", 0.8331, 0.2935, 0.1102], ["W", 0.3344, 0.9599, 0.0551], ["S", 0.0009, 0.6268, 0.0013], ["S", 0.0009, 0.6265, 0.1097], ["W", 0.1676, 0.1266, 0.056], ["S", 0.8346, 0.7935, 0.0015], ["S", 0.8338, 0.7922, 0.1097], ["W", 0.3345, 0.4592, 0.0562], ["S", 0.0011, 0.1266, 0.0021], ["S", 0.0007, 0.1261, 0.1103], ["W", 0.5, 0.7925, 0.0551], ["S", 0.1684, 0.4596, 0.0028], ["S", 0.1673, 0.4606, 0.1101], ["W", 0.5003, 0.2924, 0.0552], ["S", 0.1671, 0.9604, 0.0015], ["S", 0.168, 0.9593, 0.1097], ["W", 0.6673, 0.6267, 0.0552], ["S", 0.3333, 0.2928, 0.0017], ["S", 0.3352, 0.2929, 0.1102], ["W", 0.8348, 0.9597, 0.0559], ["S", 0.4988, 0.6242, 0.0016], ["S", 0.5008, 0.6277, 0.1093], ["W", 0.6672, 0.1273, 0.0557], ["S", 0.3341, 0.7927, 0.0006], ["S", 0.3343, 0.7936, 0.1094], ["W", 0.8349, 0.4599, 0.0553], ["S", 0.5011, 0.1266, 0.0012], ["S", 0.5, 0.1261, 0.1095], ["W", 0.0008, 0.793, 0.0555], ["S", 0.6676, 0.4598, 0.0011], ["S", 0.6678, 0.4593, 0.1081], ["W", 0.9997, 0.2924, 0.0563], ["S", 0.6685, 0.9609, 0.0019], ["S", 0.6667, 0.9593, 0.1095], ["O", 0.8615, 0.8231, 0.4026], ["O", 0.7848, 0.9704, 0.4512], ["O", 0.7444, 0.6208, 0.3472], ["O", 0.9602, 0.8968, 0.4869], ["Si", 0.9146, 0.9467, 0.4405], ["O", 0.4064, 0.1808, 0.7564], ["Si", 0.0583, 0.3682, 0.5479], ["Si", 0.3196, 0.9489, 0.5896], ["O", 0.534, 0.3059, 0.2031], ["O", 0.0505, 0.0052, 0.6572], ["O", 0.5041, 0.6328, 0.6786], ["O", 0.0486, 0.6438, 0.3623], ["Si", 0.0311, 0.9056, 0.6126], ["Si", 0.4219, 0.0448, 0.7467], ["O", 0.3935, 0.1888, 0.2901], ["Si", 0.8908, 0.7332, 0.7617], ["O", 0.4845, 0.9987, 0.7898], ["O", 0.4047, 0.012, 0.5421], ["Si", 0.1925, 0.7098, 0.3351], ["O", 0.8463, 0.5802, 0.4228], ["O", 0.2569, 0.7807, 0.5926], ["Al", 0.587, 0.569, 0.492], ["O", 0.9358, 0.3015, 0.5868], ["O", 0.0092, 0.328, 0.9128], ["Si", 0.2348, 0.641, 0.845], ["Si", 0.2181, 0.5798, 0.2568], ["O", 0.755, 0.1398, 0.7824], ["Si", 0.043, 0.4304, 0.8699], ["O", 0.2537, 0.7193, 0.7975], ["O", 0.7828, 0.4279, 0.5836], ["O", 0.6786, 0.5722, 0.6395], ["O", 0.9064, 0.3615, 0.8372], ["Si", 0.3536, 0.4704, 0.5641], ["Si", 0.3637, 0.8741, 0.2639], ["O", 0.3447, 0.7637, 0.5106], ["O", 0.0253, 0.7287, 0.7825], ["Si", 0.942, 0.9699, 0.6989], ["O", 0.8497, 0.4152, 0.4993], ["O", 0.4593, 0.0899, 0.3645], ["O", 0.0304, 0.2733, 0.7824], ["Si", 0.8362, 0.345, 0.6152], ["Si", 0.8136, 0.6878, 0.6652], ["O", 0.8317, 0.6368, 0.7157], ["O", 0.1875, 0.3465, 0.5633], ["O", 0.7768, 0.2026, 0.439], ["Si", 0.4241, 0.93, 0.4996], ["O", 0.6289, 0.4939, 0.2705], ["O", 0.3353, 0.2388, 0.3738], ["O", 0.5955, 0.9301, 0.6517], ["Al", 0.6059, 0.8124, 0.688], ["Al", 0.1867, 0.1061, 0.3957], ["Si", 0.8623, 0.7923, 0.5283], ["O", 0.997, 0.2951, 0.4979], ["O", 0.1958, 0.4776, 0.8425], ["O", 0.314, 0.8151, 0.3777], ["Al", 0.4836, 0.1709, 0.2434], ["O", 0.345, 0.7326, 0.2391], ["O", 0.9592, 0.7499, 0.6377], ["O", 0.6336, 0.9172, 0.8338], ["O", 0.6188, 0.8777, 0.7443], ["O", 0.1695, 0.9432, 0.3939], ["O", 0.894, 0.3097, 0.2384], ["O", 0.2377, 0.272, 0.7382], ["O", 0.7891, 0.8327, 0.678], ["O", 0.1011, 0.604, 0.8788], ["O", 0.8965, 0.6633, 0.5344], ["O", 0.4846, 0.9163, 0.3064], ["O", 0.6333, 0.7854, 0.911], ["Si", 0.9019, 0.3361, 0.4655], ["O", 0.6197, 0.5992, 0.4324], ["O", 0.0431, 0.0929, 0.4209], ["O", 0.2207, 0.8249, 0.2959], ["O", 0.5854, 0.9916, 0.4867], ["O", 0.8491, 0.4812, 0.298], ["Si", 0.0899, 0.2652, 0.7322], ["Si", 0.4037, 0.32, 0.7394], ["O", 0.9941, 0.4472, 0.4251], ["Si", 0.6232, 0.9819, 0.7836], ["O", 0.4947, 0.4475, 0.7754], ["O", 0.9007, 0.3979, 0.7471], ["O", 0.426, 0.4356, 0.6072], ["O", 0.8103, 0.4924, 0.2103], ["Si", 0.0109, 0.4705, 0.704], ["O", 0.1848, 0.9694, 0.5916], ["Si", 0.4771, 0.9563, 0.3595], ["O", 0.6993, 0.7314, 0.5196], ["Si", 0.4474, 0.2218, 0.3419], ["O", 0.9545, 0.8975, 0.7463], ["O", 0.1191, 0.6352, 0.7161], ["O", 0.2259, 0.5939, 0.3141], ["O", 0.389, 0.7398, 0.8758], ["O", 0.6421, 0.192, 0.2653], ["O", 0.4169, 0.4931, 0.5138], ["O", 0.9266, 0.4518, 0.6574], ["O", 0.4274, 0.0333, 0.6301], ["O", 0.6185, 0.4533, 0.852], ["O", 0.5941, 0.9654, 0.3945], ["O", 0.3543, 0.9599, 0.4548], ["Si", 0.9947, 0.5912, 0.4149], ["O", 0.6061, 0.3522, 0.3471], ["Si", 0.7888, 0.4915, 0.5323], ["Si", 0.1667, 0.7492, 0.7569], ["O", 0.5288, 0.6366, 0.835], ["O", 0.1168, 0.5382, 0.5444], ["Si", 0.7581, 0.6533, 0.4021], ["O", 0.7589, 0.6737, 0.7968], ["O", 0.5402, 0.0862, 0.7079], ["O", 0.1047, 0.3933, 0.7007], ["O", 0.3916, 0.9927, 0.228], ["O", 0.2372, 0.4522, 0.2388], ["O", 0.3608, 0.6164, 0.5812], ["O", 0.1189, 0.7179, 0.4453], ["Si", 0.5716, 0.0622, 0.6548], ["O", 0.9587, 0.119, 0.7114], ["O", 0.4705, 0.3754, 0.6894], ["Si", 0.8923, 0.2903, 0.7869], ["Si", 0.2304, 0.8613, 0.421], ["Si", 0.6495, 0.4642, 0.2168], ["O", 0.6395, 0.4547, 0.5137], ["O", 0.631, 0.583, 0.1886], ["Si", 0.5118, 0.5053, 0.6535], ["Si", 0.6026, 0.5505, 0.8135], ["O", 0.9189, 0.8925, 0.5749], ["O", 0.7066, 0.2048, 0.6371], ["Si", 0.268, 0.6736, 0.5568], ["Si", 0.9026, 0.4587, 0.2473], ["Si", 0.7106, 0.4864, 0.316], ["O", 0.267, 0.9059, 0.737], ["Si", 0.5638, 0.7758, 0.862], ["O", 0.0712, 0.568, 0.2409], ["Si", 0.6857, 0.0336, 0.4421], ["H", 0.7953, 0.2365, 0.2439], ["H", 0.3061, 0.4334, 0.2524], ["H", 0.6178, 0.6457, 0.2084], ["H", 0.6358, 0.1225, 0.2866], ["H", 0.3744, 0.7523, 0.9084], ["H", 0.6766, 0.8707, 0.9293], ["H", 0.6921, 0.4959, 0.8746], ["H", 0.0741, 0.3593, 0.9386]]}, "definitions": "The barrier for holes is the channel's valence edge less the insulator's, and that for electrons is the insulator's conduction edge less the channel's. By our own rule, the glass's valence edge passes over one filled level for every 20 anions, which in oxides usually puts it 0.2 to 0.7 eV under the highest, and with nitrogen can put it further. Its conduction edge passes over up to as many empty levels that are spread over fewer than ten atoms.", "run_times": ["r²SCAN and HSE06 on the channel in our DFT code, 2 runs (3 to 12 atoms): 22 to 28 s each on 16 vCPUs (AMD EPYC, Intel Xeon).", "melt, quench and vibrations of the glass with PET-MAD, 6 runs (118 atoms): 2,426 to 2,746 s each on 4 vCPUs (AMD EPYC).", "r²SCAN relaxation of the glass in our DFT code, 6 runs (118 atoms): 82 to 181 s each on 16 vCPUs (AMD EPYC, Intel Xeon).", "levels of the glass in our DFT code, once with HSE06 and twice with dielectric-dependent PBE0, 6 runs (118 atoms): 219 to 574 s each on 16 vCPUs (AMD EPYC, Intel Xeon).", "melt and quench of the film with PET-MAD, 16 runs (139 atoms): 1,039 to 2,662 s each on 4 vCPUs (AMD EPYC, Intel Xeon).", "relaxation of the sheet on the film with PET-MAD and D3, 16 runs (175 atoms): 372 to 1,192 s each on 4 vCPUs (AMD EPYC).", "r²SCAN+rVV10 relaxation of the stack in our DFT code, 16 runs (175 atoms): 63 to 124 s each on 16 vCPUs (AMD EPYC, Intel Xeon)."]}